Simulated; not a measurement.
{"formula": "NaLaCoWO6", "space_group": "P2_1", "property": "electric field gradients and quadrupole couplings", "method": {"name": "r²SCAN+U (U = 2.3 eV on Co and 3 eV on W)", "program": "dft", "known_error": "In our tests on 74 crystals, none a known magnet or with a U, 83 quadrupole couplings lay typically 10% from the measured ones, but small ones can be far off, and in four salts with nearly degenerate d orbitals Fe's Mössbauer splittings were mostly 1.6 to 3 times too large."}, "notes": ["The gradients are for atoms at rest. Vzz is the tensor's principal value of largest size. A coupling is the size of eQVzz/h, for the isotope's tabulated quadrupole moment Q (Stone, IAEA, INDC(NDS)-0833, 2021). A site's number counts its element's sites in the structure's order.", "Spin–orbit coupling is left out, which can move the gradients at and beside W. In our tests it moved some heavy elements' by next to nothing, and Bi's in Bi₂Se₃ by over half.", "We haven't compared a gradient at W with measurement, so the known error doesn't cover it.", "The gradients are those of the magnetic state, whose order, uneven filling of the orbitals or slight distortion can give a site a gradient or an asymmetry that the structure's symmetry forbids. Where it makes a site's atoms differ, the largest is given. An NQR line leaves out the hyperfine field of that order, which would split it.", "The remaining notes are on the crystal's structure and ground state.", "In our tests on oxides, the gap in r²SCAN with a U missed measured ones by 0.5 eV on average, and was about as often too wide as too narrow.", "r²SCAN+U can choose the wrong magnetic order, or give one to a crystal that really has none.", "With a U, an order of the d orbitals can distort a crystal far more than it really does."], "caution": "The crystal's structure or ground state is in some doubt; see the notes after the results.", "structure": {"cell": {"a": 5.524, "b": 5.552, "c": 7.9, "beta": 90.35}, "sites": [["Na", "2a", 0.2409, 0, 0.4995], ["La", "2a", 0.2542, 0.9418, 0.9987], ["Co", "2a", 0.2514, 0.4725, 0.2544], ["W", "2a", 0.248, 0.4732, 0.7297], ["O", "2a", 0.0215, 0.7696, 0.2785], ["O", "2a", 0.0544, 0.751, 0.7161], ["O", "2a", 0.1752, 0.4874, 0.992], ["O", "2a", 0.3303, 0.4512, 0.5088], ["O", "2a", 0.4612, 0.2099, 0.7995], ["O", "2a", 0.4833, 0.1851, 0.202]], "relaxed_in": "r²SCAN+U (U = 2.3 eV on Co and 3 eV on W)", "starting_structure": "a calculated one from the Open Quantum Materials Database"}, "values": {"sites": {"Na": {"Vzz_1e21_V_per_m2": -0.59, "asymmetry": 0.36, "Vzz_axis": "at 39° to its shortest bond (to O)", "isotope": "23Na", "quadrupole_coupling_size_MHz": 1.49, "highest_NQR_line_MHz": 0.759}, "La": {"Vzz_1e21_V_per_m2": -10.8, "asymmetry": 0.09, "isotope": "139La", "quadrupole_coupling_size_MHz": 54.0, "highest_NQR_line_MHz": 11.6}, "Co": {"Vzz_1e21_V_per_m2": 9.92, "asymmetry": 0.12, "isotope": "59Co", "quadrupole_coupling_size_MHz": 101, "highest_NQR_line_MHz": 21.6}, "W": {"Vzz_1e21_V_per_m2": 10.3, "asymmetry": 0.16}, "O1": {"Vzz_1e21_V_per_m2": 2.25, "asymmetry": 0.21, "isotope": "17O", "quadrupole_coupling_size_MHz": 1.39, "highest_NQR_line_MHz": 0.414}, "O2": {"Vzz_1e21_V_per_m2": 2.67, "asymmetry": 0.49, "isotope": "17O", "quadrupole_coupling_size_MHz": 1.65, "highest_NQR_line_MHz": 0.475}, "O3": {"Vzz_1e21_V_per_m2": 3.81, "asymmetry": 0.5, "isotope": "17O", "quadrupole_coupling_size_MHz": 2.36, "highest_NQR_line_MHz": 0.677}, "O4": {"Vzz_1e21_V_per_m2": 1.96, "asymmetry": 0.49, "isotope": "17O", "quadrupole_coupling_size_MHz": 1.21, "highest_NQR_line_MHz": 0.348}, "O5": {"Vzz_1e21_V_per_m2": 3.49, "asymmetry": 0.33, "isotope": "17O", "quadrupole_coupling_size_MHz": 2.16, "highest_NQR_line_MHz": 0.634}, "O6": {"Vzz_1e21_V_per_m2": 3.84, "asymmetry": 0.24, "isotope": "17O", "quadrupole_coupling_size_MHz": 2.38, "highest_NQR_line_MHz": 0.706}}}, "ground_state": {"method": "r²SCAN+U", "program": "dft", "energy_above_hull_meV_per_atom": 0, "magnetic_order": "antiferromagnetic"}, "notes_on_the_results": {"notes": ["The remaining notes are on the crystal's structure and ground state.", "The crystal's relaxation began in space group P2_1/m with 20 atoms in the primitive cell, and didn't keep that symmetry.", "The electrons with a U may settle in several states, and this is the lowest that a search found in this cell."]}, "run_times": {"this_property": ["r²SCAN+U single point with electric field gradients (40 atoms, 80 k-points, spin-polarised): 2.8 min on 16 vCPUs (AMD EPYC)."]}}